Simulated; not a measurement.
{"material": "amorphous Si₄₀La₃₇Al₂₃ oxide", "nominal_atomic_percent": {"Al": 8.52, "La": 13.7, "O": 62.96, "Si": 14.81}, "how_its_cells_were_made": "The learned potential PET-MAD-S 1.6 cooled 6 melts of about 99 atoms (starting temperature 3900 to 4400 K) at 85 to 96 K/ps, with its pressure corrected to DFT's, to 45% of their starting temperature, and then to 300 K in a few ps. VASP, in r²SCAN+rVV10 without spin, then relaxed each glass's atoms and volume at 0 K. Springs kept the hot anions from pairing. So fast a quench leaves more disorder than a real glass has, and the composition may really crystallise or unmix.", "cell": "Number 3 of 6. One cell's values scatter about the glass's.", "atoms_in_the_cell": {"Al": 8, "La": 14, "O": 63, "Si": 15}, "structure": {"method": "A learned potential's quench, last relaxed in r²SCAN+rVV10 by our DFT code.", "cubic_cell_side_angstrom": 11.108, "positions_angstrom": {"Al": [[3.72, 7.38, 1.15], [5.24, 2.07, 8.65], [10.86, 3.5, 4.59], [0.22, 4.61, 10.39], [5.58, 10.37, 5.1], [8.81, 5.14, 9.09], [3.53, 1.52, 0.9], [8.55, 4.99, 6.05]], "La": [[3.22, 10.92, 7.01], [4.91, 9.92, 10.29], [2.91, 10.13, 2.67], [8.94, 4.09, 1.35], [9.38, 7.8, 10.87], [5.11, 4.27, 0.86], [0.6, 0.05, 10.99], [5.4, 5.1, 7.58], [0.88, 5.98, 2.44], [3.98, 7.2, 4.74], [10.39, 1.93, 7.51], [3.28, 3.07, 4.32], [8.24, 8.06, 4.25], [8.4, 0.77, 3.17]], "O": [[5.3, 0.92, 0.65], [4.4, 5.36, 9.66], [0.74, 10.07, 4.38], [6.07, 7.53, 3.54], [0.72, 6.29, 6.99], [6.19, 8.39, 8.97], [8.13, 5.47, 10.66], [9.49, 9.94, 3.38], [2.83, 9.35, 8.62], [7.67, 1.84, 5.02], [4.56, 0.51, 8.75], [0.98, 0.43, 6.62], [5.34, 6.59, 1.16], [2.85, 7.68, 2.62], [3.26, 5.38, 6.53], [2.08, 6.84, 9.24], [5.06, 8.96, 1.52], [9.24, 11.08, 6.89], [1.17, 3.84, 5.82], [5.66, 7.22, 6.62], [10.08, 4.59, 3.32], [0.69, 9.74, 1.85], [7.23, 0.25, 10.19], [7.73, 7.91, 1.6], [6.97, 10.16, 4.12], [10.28, 1.92, 1.97], [1.82, 6.03, 4.58], [0.61, 8.93, 10.11], [7.86, 8.7, 6.8], [3.05, 10.96, 0.42], [0.51, 3.7, 0.75], [5.12, 0.99, 5.41], [10.43, 8.64, 7.08], [10.81, 1.61, 4.68], [4.68, 5.16, 3.63], [3.41, 2.72, 10.73], [9.43, 6.52, 5.96], [1.87, 4.4, 9.58], [9.35, 10.23, 0.33], [7.8, 4.9, 7.67], [10.69, 7.76, 3.26], [8.85, 9.59, 9.04], [7.67, 2.06, 1.05], [4.04, 2.65, 2.22], [9.66, 3.68, 5.93], [3.76, 3.01, 8.19], [1.16, 3.41, 3.24], [7.25, 5.42, 4.93], [6.15, 2.7, 10.05], [2.87, 5.79, 0.56], [3.13, 8.34, 10.94], [9.73, 6.64, 8.62], [5.58, 9.85, 6.79], [10.12, 3.97, 9.33], [1.75, 1.48, 1.57], [6.87, 4.21, 2.59], [1.43, 1.81, 9.1], [5.65, 3.47, 5.08], [2.36, 0.9, 4.49], [4.02, 9.62, 4.72], [10.87, 6.04, 0.22], [6.28, 2.46, 7.32], [9.8, 0.92, 9.6]], "Si": [[2.88, 5.69, 10.03], [6.19, 4.64, 3.99], [1.7, 5.37, 6.06], [6.29, 2.09, 5.74], [6.16, 7.81, 1.94], [9.13, 9.6, 7.41], [2.6, 2.86, 9.34], [0.64, 2.59, 1.93], [6.63, 1.51, 11.09], [0.86, 0.51, 5.01], [2.07, 8.41, 9.69], [10.38, 7.01, 7.17], [8.8, 10.88, 10.07], [6.3, 8.51, 7.39], [10.96, 9.35, 3.16]]}}, "density": {"method": "The volume that VASP's r²SCAN+rVV10 gave after the learned potential's quench.", "known_error": "It was 4% from the measured density (root mean square) in 45 oxide glasses and dense films.", "g_per_cm3": 4.35}, "thermal_conductivity": {"method": "Calculated by the harmonic theory of Allen and Feldman, in r²SCAN+rVV10 without spin, by our plane-wave PAW DFT code. That relaxed the cell's atoms again at its volume, to 0.003 eV/Å, and found its force constants by perturbation theory, at 500 eV and Γ. They were interpolated to 4×4×4 wavevectors, with the long-ranged forces of the Born charges. A mode's diffusivity sums its couplings to the others by the heat flux, and we gave that sum's delta function a Gaussian's standard deviation of 1.2 meV, which is four spacings of the lower half of the modes. The modes have Bose–Einstein statistics, and the structure is frozen at every temperature. Anharmonicity, the long free paths of sound waves, any electrons' heat and a film's interfaces are left out.", "known_error": "It usually reads low, and it failed its check on films. For about 55 bulk oxide glasses at room temperature, it gave a median 0.8 of the measured value, and 0.65 to 1.1 for eight in ten. About a quarter of those were measured as diffusivities, which we multiplied by our own heat capacities. For 19 oxide and nitride films the median was 0.8 too, but that range was 0.5 to 1.6, and it predicted the changes between one laboratory's films no better than assuming none. In–Zn and In–Ga–Zn oxides read 0.45 to 0.75, and no oxide of Hf or Zr could be checked. Other temperatures are nearly unchecked, and the cold values can be much lower still, as Si₃N₄'s was at 100 K.", "at_300_k_w_per_m_k": 0.679, "along_x_y_and_z_at_300_k_w_per_m_k": [0.696, 0.684, 0.656], "by_temperature_w_per_m_k": {"100 K": 0.369, "150 K": 0.492, "200 K": 0.576, "250 K": 0.635, "300 K": 0.679, "400 K": 0.736, "500 K": 0.771, "600 K": 0.793}}, "dielectric_response": {"method": "Perturbation theory in r²SCAN+rVV10 by our DFT code, on a shifted 2×2×2 mesh, with the ions' part from the harmonic modes at Γ. One soft mode can dominate that part in a cell.", "known_error": "These weren't themselves checked against measurements. In 356 oxide cells both constants were a median 2% above those of a method in VASP, whose static constant erred by about 25% against measured oxides. That one was 1.6 to 1.8 times too high for five of nine films with much La or Zr, and only 0.4 to 0.6 of the four highest measured constants, those of Nb₂O₅, SrTa₂O₆, LaLuO₃ and a bismuth borate.", "electronic_dielectric_constant": 3.17, "static_dielectric_constant": 11.9, "mean_born_charges_e": {"Al": 2.72, "La": 4.01, "O": -2.0, "Si": 3.2}}, "run_times": ["r²SCAN+rVV10 relaxation, perturbation theory with a field and Allen–Feldman sums in our DFT code (100 atoms): 479 s on 16 vCPUs (AMD EPYC)."]}